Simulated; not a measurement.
{"formula": "Au4Sb", "space_group": "Imma", "property": "orbital make-up of the electronic states", "method": {"name": "r²SCAN, with Löwdin's projections of the states", "program": "our DFT code", "known_error": "In our tests on 61 crystals, our DFT code and VASP agreed within 0.05 eV on a centre and 1 point on a share nine times in ten, but another choice of orbitals often changes a share by 10 to 60% of itself, and typically moves a centre by 0.1 eV, or by 0.3 for an early metal's d and 0.7 for a metal's p."}, "notes": ["Our DFT code projects the states on free atoms' orbitals, made orthogonal by Löwdin's method, and our own script averages over energy, so counts and shares are approximate.", "A shell's centre is the mean energy of the middle 80% of its filled states, over all its element's atoms, and its marks are the means around their 10% and 90% points. Its count includes its share of the bonds, so a formally empty shell has one too.", "Energies are from the Fermi level, and states are counted down to −12 eV, or −17 for Sb 5s and Sb 5p. A shell may have gaps between its marks, so its centre is a mean and needn't be a level. Weight in a distant band can pull a mark far out, and the centre too.", "Densities of states are of both spins, and are converged to about 5%, except beside narrow peaks and in dips. Those at the Fermi level are averaged over about 0.1 eV, so beside a steep edge they take in its tail.", "These states are calculated without spin–orbit coupling, which would split Au 5d and Sb 5p.", "The remaining notes are on the crystal's structure and ground state.", "Another structure of this formula, one from Alexandria in space group I4/m, lies 27 meV per atom below the crystal."], "caution": "Some of these results are doubtful; see the notes after them.", "structure": {"cell": {"a": 4.686, "b": 5.778, "c": 14.335}, "sites": [["Au", "4a", 0, 0, 0], ["Au", "4e", 0, 0.25, 0.3758], ["Au", "8h", 0, 0.0004, 0.8045], ["Sb", "4e", 0, 0.25, 0.5877]], "relaxed_in": "r²SCAN", "starting_structure": "a calculated one from the Alexandria database"}, "values": {"filled_shells": {"Au 5d": {"electrons_per_atom": 9.7, "centre_eV": -4.41, "lower_mark_eV": -6.2, "upper_mark_eV": -2.6}, "Sb 5s": {"electrons_per_atom": 1.9, "centre_eV": -9.27, "lower_mark_eV": -11.4, "upper_mark_eV": -2.3}, "Sb 5p": {"electrons_per_atom": 3.4, "centre_eV": -4.15, "lower_mark_eV": -7.2, "upper_mark_eV": -0.7}}, "states_at_the_fermi_level_per_eV_per_atom": 0.3, "mean_states_per_eV_per_atom_in_ranges_from_the_fermi_level": {"−1.5 to 0 eV": 0.35, "−0.3 to 0 eV": 0.29, "0 to 0.3 eV": 0.32, "0 to 1.5 eV": 0.31}, "shares_at_the_fermi_level_percent": {"Sb 5p": 30, "Au 5d": 20, "Sb 5s": 4, "the rest": 46}, "states_at_the_fermi_level_per_eV_per_atom_of_its_element": {"Au 5d": 0.076, "Sb 5s": 0.054, "Sb 5p": 0.46}}, "ground_state": {"method": "r²SCAN", "program": "our DFT code", "energy_above_hull_meV_per_atom": 136, "magnetic_order": "none"}, "notes_on_the_results": {"notes": ["Within 1.5 eV of the Fermi level the density of states, per eV and atom and averaged over about 0.1 eV, is highest (0.45) at −1.10 eV. Within 1.5 eV of the Fermi level it is lowest (0.27) at +0.90 eV.", "The rest of the states lies in shells that aren't named, such as most elements' outer s, or in no orbital, as between the atoms. At the Fermi level it is so large that the named shells are a poor description. Most metals' empty p shells aren't projected on, so their neighbours' counts and shares take in part of that weight."]}, "run_times": {"this_property": ["Our DFT code, r²SCAN single point with density of states (10 atoms, 8×8×8 k-mesh, 15×15×15 k-mesh for the density of states): 70 s on 16 vCPUs (Intel Xeon)."]}}